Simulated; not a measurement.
{"formula": "AgZn2GaO4", "space_group": "I-42m", "property": "electronic permittivity and Born charges", "method": {"name": "HSE06 perturbation theory, with the ions held, on the structure from r²SCAN", "program": "dft", "known_error": "In our tests of HSE06 on 19 crystals without moments, the electronic permittivity was typically 2% from the measured one, and at worst 35% too low."}, "notes": ["Those differ slightly, which adds to the error of any difference between the runs, and can by itself fail a check.", "The indices and the reflectance, at normal incidence, hold well below the gap and above the vibrations, and the polarisability is by Clausius and Mossotti's relation. A single permittivity is a mean over directions, and the single index and the reflectance follow from the mean electronic permittivity. The principal indices are listed lowest first, and the birefringence is their spread.", "Tensors have x along a and y in the plane of a and b, and a Born tensor is that of the atom at its site's listed position, with a row for each direction of the field.", "The structure's stability wasn't tested in HSE06.", "The remaining notes are on the crystal's structure and ground state.", "r²SCAN puts Cu's and Ag's filled d levels too high, so such a compound's gap is typically 0.8 to 1.5 eV too narrow, and can close."], "caution": "Some of these results are doubtful; see the notes after them.", "structure": {"cell": {"a": 4.84, "c": 8.588}, "sites": [["Ag", "2a", 0, 0, 0], ["Zn", "4d", 0, 0.5, 0.25], ["Ga", "2b", 0, 0, 0.5], ["O", "8i", 0.2091, 0.2091, 0.3637]], "relaxed_in": "r²SCAN", "starting_structure": "a calculated one from the Alexandria database"}, "values": {"electronic_permittivity": 4.01, "refractive_index": 2.0, "principal_refractive_indices": [1.983, 2.01, 2.01], "birefringence": 0.027, "reflectance_below_the_gap": 0.111, "electronic_polarisability_Å3_per_formula_unit": 12.0, "electronic_permittivity_tensor": [[4.04, 0, 0], [0, 4.04, 0], [0, 0, 3.93]], "born_charges_e": [{"site": "Ag", "mean": 1.23, "tensor": [[1.27, 0, 0], [0, 1.27, 0], [0, 0, 1.13]]}, {"site": "Zn", "mean": 2.21, "tensor": [[2.28, 0.03, 0], [-0.03, 2.28, 0], [0, 0, 2.06]]}, {"site": "Ga", "mean": 2.77, "tensor": [[2.71, 0, 0], [0, 2.71, 0], [0, 0, 2.89]]}, {"site": "O", "mean": -2.1, "tensor": [[-2.14, -0.04, 0.17], [-0.04, -2.14, 0.17], [0.14, 0.14, -2.04]]}]}, "ground_state": {"method": "r²SCAN", "program": "dft", "energy_above_hull_meV_per_atom": 79, "magnetic_order": "none"}, "notes_on_the_results": {"notes": ["The field's first k-mesh was too coarse, so HSE06's response is from a finer one.", "Where the gap without exact exchange is narrow or closed, as it is here, HSE06's electronic permittivity can be far off."]}, "run_times": {"this_property": ["HSE06 single point (8 atoms, 75 k-points): 13 s on 16 vCPUs (AMD EPYC).", "HSE06 DFPT permittivity and Born charges with their ground state (8 atoms, 75 k-points): 5.0 min on 16 vCPUs (AMD EPYC).", "HSE06 DFPT permittivity and Born charges with their ground state (8 atoms, 7×7×7 k-mesh, 8×8×8 k-mesh for the field's response in a reduced basis, 12×12×12 k-mesh for the sum of the electric susceptibility, 3×3×3 k-mesh for the exact exchange in that response): 11 min on 32 vCPUs (AMD EPYC).", "r²SCAN DFPT permittivity and Born charges with their ground state (8 atoms, 75 k-points): 69 s on 4 vCPUs (AMD EPYC).", "r²SCAN DFPT permittivity and Born charges with their ground state (8 atoms, 432 k-points, 12×12×12 k-mesh for the density and further k-points of its own for the field's response): 97 s on 16 vCPUs (AMD EPYC).", "Together these used 7.8 vCPU-hours."]}}